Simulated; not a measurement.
{"formula": "Ta2Pd9Zn", "space_group": "P4/mmm", "property": "relaxed structure and formation energy", "method": {"name": "r²SCAN", "program": "dft", "known_error": "On alloys and other crystals with few anions or none in our tests, it missed measured formation enthalpies by 0.05 eV per atom and volumes by 1.5% on average. Its competing phases and elements may have used any of our builds. Put on one zero, their energies agreed within 0.13 meV per atom in nine of ten, but about one magnetic run in fifty ended in another state."}, "notes": ["A learned potential took the relaxation's first steps, and DFT finished it. No distortion of lower symmetry was looked for, except any that an order of spins or orbitals brings, so the crystal may be unstable against one.", "The values with spin–orbit coupling rest on a further run, with no atom moved. All the others leave it out.", "The hull is built from a list of measured and predicted phases of these elements, in the same method. Most of those were relaxed by a learned potential and then loosely by DFT, which in a few left the potential's cell as it was.", "In our tests the cohesive energies of 22 transition metals missed by 0.4 eV per atom on average, and a compound carries its elements' errors in proportion.", "The states at the Fermi level are averaged over about 0.1 eV.", "A label such as Pd1 counts that element's sites, in the structure's order.", "The formation energy is relative to bcc Ta, fcc Pd (ferromagnetic in r²SCAN, unlike the real metal; the moments lower that metal by about 10 meV per Pd atom) and hcp Zn.", "Our list of phases has no other structure of this formula, so none was compared."], "structure": {"cell": {"a": 3.918, "c": 11.722}, "sites": [["Ta", "2g", 0, 0, 0.3243], ["Pd", "1c", 0.5, 0.5, 0], ["Pd", "2e", 0, 0.5, 0.5], ["Pd", "2h", 0.5, 0.5, 0.3359], ["Pd", "4i", 0, 0.5, 0.1693], ["Zn", "1a", 0, 0, 0]], "relaxed_in": "r²SCAN", "before_relaxation": {"source": "a calculated one from the Alexandria database", "space_group": "P4/mmm", "cell": {"a": 3.951, "c": 11.847}, "sites": [["Ta", "2g", 0, 0, 0.3248], ["Pd", "1c", 0.5, 0.5, 0], ["Pd", "2e", 0, 0.5, 0.5], ["Pd", "2h", 0.5, 0.5, 0.3361], ["Pd", "4i", 0, 0.5, 0.1698], ["Zn", "1a", 0, 0, 0]]}}, "values": {"formation_energy_eV_per_atom": -0.473, "energy_above_hull_meV_per_atom": 10, "cohesive_energy_eV_per_atom": 5.0, "band_gap_eV": 0.0, "states_at_fermi_level_per_eV_per_atom": 0.18, "unenhanced_sommerfeld_coefficient_mJ_per_K2_per_mol_of_atoms": 0.43, "density_g_per_cm3": 12.78, "volume_Å3_per_atom": 15.0, "magnetic_order": "none", "formation_energy_with_spin_orbit_eV_per_atom": -0.473, "band_gap_with_spin_orbit_eV": 0.0, "states_at_fermi_level_with_spin_orbit_per_eV_per_atom": 0.2, "dimensions_of_bonding": 3, "is_polar": false, "nearest_neighbours_Å": {"Ta–Pd": 2.67, "Pd–Pd": 2.75, "Pd–Zn": 2.77}, "neighbours": {"Ta": "12 Pd (4 at 2.67, 4 at 2.77 and 4 at 2.84 Å) [cuboctahedron]", "Pd1": "4 Zn at 2.77 Å and 8 Pd at 2.79 Å [cuboctahedron]", "Pd2": "8 Pd (4 at 2.75 and 4 at 2.77 Å) and 4 Ta at 2.84 Å [cuboctahedron]", "Pd3": "8 Pd (4 at 2.75 and 4 at 2.77 Å) and 4 Ta at 2.77 Å [cuboctahedron]", "Pd4": "2 Ta at 2.67 Å, 8 Pd (6 at 2.77 and 2 at 2.79 Å) and 2 Zn at 2.79 Å [cuboctahedron]", "Zn": "12 Pd (4 at 2.77 and 8 at 2.79 Å) [cuboctahedron]"}, "shortest_distances_of_other_pairs_Å": {"Ta–Zn": 3.8, "Ta–Ta": 3.92, "Zn–Zn": 3.92}, "lowest_mixture_of_other_formulas": [{"formula": "TaPd6Zn", "space_group": "P4/mmm", "share_of_atoms": 0.667, "formation_energy_eV_per_atom": -0.484, "structure_is_by_analogy": true}, {"formula": "TaPd3", "space_group": "I4/mmm", "share_of_atoms": 0.333, "formation_energy_eV_per_atom": -0.481, "structure_is_from": "the Materials Project"}], "energy_above_that_mixture_meV_per_atom": 10}, "notes_on_the_results": {"notes": ["No lower state came from starting with parallel spins."]}, "run_times": {"relaxation_and_ground_state": ["The learned potential PET-MAD, first guess at the structure, which DFT may not use (12 atoms): 10 s on 4 vCPUs (AMD EPYC).", "r²SCAN single point, 5 runs (12 atoms): from 10 s (243 k-points, light settings) to 22 s (486 k-points) on 4 vCPUs (AMD EPYC), summing to 83 s.", "r²SCAN relaxation (12 atoms, 196 k-points, 5 steps): 10 s on 16 vCPUs (AMD EPYC).", "r²SCAN single point with band energies (12 atoms, 256 k-points, bands at 126 k-points): 13 s on 16 vCPUs (AMD EPYC).", "r²SCAN single point with density of states (12 atoms, 128 k-points, 1,024-point k-mesh for the density of states): 10 s on 16 vCPUs (AMD EPYC).", "r²SCAN+SOC single point with density of states (12 atoms, 128 k-points, 1,024-point k-mesh for the density of states): 35 s on 16 vCPUs (AMD EPYC).", "Together these used 24 vCPU-minutes."]}}